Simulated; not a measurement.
{"series": "Ions by the loss of I from InBrₙI, in the gas", "what_changes": "the number of Br ligands, n", "about": "These values are gathered from the members' own records, and the series may have further members that aren't given here. A pair of members is compared in the methods that have both. The methods disagree on it if two put it in opposite orders, each by more than any stated margin, and it's otherwise too close to tell if one is within that margin. Signs are counted likewise. A percentage is null where the mean size is within the margin. Agreement between methods doesn't show that they're right.", "quantities": [{"quantity": "the threshold at 0 K of dissociative attachment, with the electron on what is lost, in eV", "methods_and_checks": ["A threshold is the least energy that an electron has to bring for the parts at rest, with no barrier or resonance calculated, and a negative one means that the step gives out energy. Single points in PySCF, in a triple-zeta basis with diffuse functions (quadruple zeta for CCSD(T)), on ωB97X-D3(BJ) structures, with a shared spin–orbit shift and, unless the value is vertical, zero-point energy. A member may never have been made. Each ion has the lowest form that any start reached. Other isomers weren't searched for, and may lie lower. Thresholds of attachment aren't checked against measurements."], "members": [{"member": "e⁻ + InI → In + I⁻", "ωB97M-V": 0.19, "PBE0-D3(BJ)": 0.27, "r²SCAN-D4": 0.26, "B2GP-PLYP-D3(BJ)": 0.4, "CCSD(T)": 0.2}, {"member": "e⁻ + InBrI → InBr + I⁻", "ωB97M-V": -2.1, "PBE0-D3(BJ)": -1.95, "r²SCAN-D4": -1.91, "B2GP-PLYP-D3(BJ)": -2.02, "CCSD(T)": -2.15}, {"member": "e⁻ + InBr2I → InBr2 + I⁻", "ωB97M-V": -0.4, "PBE0-D3(BJ)": -0.4, "r²SCAN-D4": -0.48, "B2GP-PLYP-D3(BJ)": -0.31, "CCSD(T)": -0.37}], "agreement": {"margin": 0.05, "all methods": {"on_each_member's_sign": {"agree": 3, "disagree": 0}, "on_each_pair's_order": {"agree": 3, "disagree": 0}}, "PBE0-D3(BJ) against ωB97M-V": {"on_each_member's_sign": {"agree": 3, "disagree": 0}, "on_each_pair's_order": {"agree": 3, "disagree": 0}, "mean_difference": 0.0767, "mean_absolute_difference_as_percent_of_the_mean_size": 8.6, "mean_absolute_difference_in_changes_between_members_as_percent_of_their_mean_size": 6.6}, "r²SCAN-D4 against ωB97M-V": {"on_each_member's_sign": {"agree": 3, "disagree": 0}, "on_each_pair's_order": {"agree": 3, "disagree": 0}, "mean_difference": 0.06, "mean_absolute_difference_as_percent_of_the_mean_size": 12.6, "mean_absolute_difference_in_changes_between_members_as_percent_of_their_mean_size": 11.8}, "B2GP-PLYP-D3(BJ) against ωB97M-V": {"on_each_member's_sign": {"agree": 3, "disagree": 0}, "on_each_pair's_order": {"agree": 3, "disagree": 0}, "mean_difference": 0.127, "mean_absolute_difference_as_percent_of_the_mean_size": 14.1, "mean_absolute_difference_in_changes_between_members_as_percent_of_their_mean_size": 5.7}, "CCSD(T) against ωB97M-V": {"on_each_member's_sign": {"agree": 3, "disagree": 0}, "on_each_pair's_order": {"agree": 3, "disagree": 0}, "mean_difference": -0.00333, "mean_absolute_difference_as_percent_of_the_mean_size": 3.3, "mean_absolute_difference_in_changes_between_members_as_percent_of_their_mean_size": 3.5}}}, {"quantity": "the threshold at 0 K of dissociative ionisation, in eV", "methods_and_checks": ["A threshold is the least energy that an electron has to bring for the parts at rest, with no barrier or resonance calculated, and a negative one means that the step gives out energy. Single points in PySCF, in a triple-zeta basis with diffuse functions (quadruple zeta for CCSD(T)), on ωB97X-D3(BJ) structures, with a shared spin–orbit shift and, unless the value is vertical, zero-point energy. A member may never have been made. Each ion has the lowest form that any start reached. Other isomers weren't searched for, and may lie lower. The check that follows covers only the members that are marked as within it. On 16 measured thresholds of dissociative ionisation (of halomethanes, three hydrides and three carbonyls), ωB97M-V is off by a mean of 0.25 eV (2.1%), which passes the limit of 3% that was set beforehand, as do its trends."], "members": [{"member": "e⁻ + InI → In⁺ + I + 2 e⁻", "ωB97M-V": 8.88, "PBE0-D3(BJ)": 9.06, "r²SCAN-D4": 9.17, "B2GP-PLYP-D3(BJ)": 9.05, "CCSD(T)": 8.89}, {"member": "e⁻ + InBrI → InBr⁺ + I + 2 e⁻", "ωB97M-V": 10.04, "PBE0-D3(BJ)": 10.16, "r²SCAN-D4": 10.25, "B2GP-PLYP-D3(BJ)": 10.13, "CCSD(T)": 10.05}, {"member": "e⁻ + InBr2I → InBr2⁺ + I + 2 e⁻", "ωB97M-V": 10.32, "PBE0-D3(BJ)": 10.4, "r²SCAN-D4": 10.45, "B2GP-PLYP-D3(BJ)": 10.41, "CCSD(T)": 10.38}], "agreement": {"margin": 0.05, "all methods": {"on_each_member's_sign": {"agree": 3, "disagree": 0}, "on_each_pair's_order": {"agree": 3, "disagree": 0}}, "PBE0-D3(BJ) against ωB97M-V": {"on_each_member's_sign": {"agree": 3, "disagree": 0}, "on_each_pair's_order": {"agree": 3, "disagree": 0}, "mean_difference": 0.127, "mean_absolute_difference_as_percent_of_the_mean_size": 1.3, "mean_absolute_difference_in_changes_between_members_as_percent_of_their_mean_size": 6.9}, "r²SCAN-D4 against ωB97M-V": {"on_each_member's_sign": {"agree": 3, "disagree": 0}, "on_each_pair's_order": {"agree": 3, "disagree": 0}, "mean_difference": 0.21, "mean_absolute_difference_as_percent_of_the_mean_size": 2.2, "mean_absolute_difference_in_changes_between_members_as_percent_of_their_mean_size": 11.1}, "B2GP-PLYP-D3(BJ) against ωB97M-V": {"on_each_member's_sign": {"agree": 3, "disagree": 0}, "on_each_pair's_order": {"agree": 3, "disagree": 0}, "mean_difference": 0.117, "mean_absolute_difference_as_percent_of_the_mean_size": 1.2, "mean_absolute_difference_in_changes_between_members_as_percent_of_their_mean_size": 5.6}, "CCSD(T) against ωB97M-V": {"on_each_member's_sign": {"agree": 3, "disagree": 0}, "on_each_pair's_order": {"agree": 3, "disagree": 0}, "mean_difference": 0.0267, "mean_absolute_difference_as_percent_of_the_mean_size": 0.3, "mean_absolute_difference_in_changes_between_members_as_percent_of_their_mean_size": 3.5}}}, {"quantity": "the threshold at 0 K of dissociative attachment, with the electron on what remains, in eV", "methods_and_checks": ["A threshold is the least energy that an electron has to bring for the parts at rest, with no barrier or resonance calculated, and a negative one means that the step gives out energy. Single points in PySCF, in a triple-zeta basis with diffuse functions (quadruple zeta for CCSD(T)), on ωB97X-D3(BJ) structures, with a shared spin–orbit shift and, unless the value is vertical, zero-point energy. A member may never have been made. Each ion has the lowest form that any start reached. Other isomers weren't searched for, and may lie lower. Thresholds of attachment aren't checked against measurements."], "members": [{"member": "e⁻ + InI → In⁻ + I", "note": "One determinant may give only part of the spin–orbit lowering of the free In⁻, so thresholds that produce it may be too high.", "ωB97M-V": 2.87, "PBE0-D3(BJ)": 2.87, "r²SCAN-D4": 2.81, "B2GP-PLYP-D3(BJ)": 3.08, "CCSD(T)": 2.84}, {"member": "e⁻ + InBrI → InBr⁻ + I", "ωB97M-V": 0.29, "PBE0-D3(BJ)": 0.42, "r²SCAN-D4": 0.44, "B2GP-PLYP-D3(BJ)": 0.4, "CCSD(T)": 0.25}, {"member": "e⁻ + InBr2I → InBr2⁻ + I", "ωB97M-V": -0.78, "PBE0-D3(BJ)": -0.64, "r²SCAN-D4": -0.67, "B2GP-PLYP-D3(BJ)": -0.72, "CCSD(T)": -0.8}], "agreement": {"margin": 0.05, "all methods": {"on_each_member's_sign": {"agree": 3, "disagree": 0}, "on_each_pair's_order": {"agree": 3, "disagree": 0}}, "PBE0-D3(BJ) against ωB97M-V": {"on_each_member's_sign": {"agree": 3, "disagree": 0}, "on_each_pair's_order": {"agree": 3, "disagree": 0}, "mean_difference": 0.09, "mean_absolute_difference_as_percent_of_the_mean_size": 6.9, "mean_absolute_difference_in_changes_between_members_as_percent_of_their_mean_size": 3.8}, "r²SCAN-D4 against ωB97M-V": {"on_each_member's_sign": {"agree": 3, "disagree": 0}, "on_each_pair's_order": {"agree": 3, "disagree": 0}, "mean_difference": 0.0667, "mean_absolute_difference_as_percent_of_the_mean_size": 8.1, "mean_absolute_difference_in_changes_between_members_as_percent_of_their_mean_size": 5.8}, "B2GP-PLYP-D3(BJ) against ωB97M-V": {"on_each_member's_sign": {"agree": 3, "disagree": 0}, "on_each_pair's_order": {"agree": 3, "disagree": 0}, "mean_difference": 0.127, "mean_absolute_difference_as_percent_of_the_mean_size": 9.6, "mean_absolute_difference_in_changes_between_members_as_percent_of_their_mean_size": 4.1}, "CCSD(T) against ωB97M-V": {"on_each_member's_sign": {"agree": 3, "disagree": 0}, "on_each_pair's_order": {"agree": 3, "disagree": 0}, "mean_difference": -0.03, "mean_absolute_difference_as_percent_of_the_mean_size": 2.3, "mean_absolute_difference_in_changes_between_members_as_percent_of_their_mean_size": 0.5}}}]}